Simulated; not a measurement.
{"property": "segregation of a dopant, solute or vacancy to a planar fault", "host": "Zr", "host_structure": "hcp", "fault": "I2 stacking fault on (0 0 0 1)", "guest": "Ca on a site of Zr", "series": ["Guests on sites of Zr at the I2 stacking fault on (0 0 0 1) in hcp Zr"], "definition": "A segregation energy is that of the cell with the guest at a site, less that with it at the reference, 11.6 Å from the fault's middle. A negative one means that the fault binds the guest.", "method": "r²SCAN, with plane waves and PAW, in a fixed periodic cell of 120 sites, in which the faults lie 26 Å apart and the guest 11.2 Å from its images. The learned potential PET-MAD, which knows no charge, relaxed 12 starts, with the guest or its neighbours pushed off each site. r²SCAN relaxed every atom, from each ideal site, keeping each start's symmetry. The plane waves faded out smoothly about a cutoff of 300 eV, with Gaussian smearing of 0.2 eV, and energies are taken to zero width. It was relaxed on 3×3×1 k-points, and its energy is on 6×6×2. The DFT code's search for lower electronic states ran on each final structure, on the coarser mesh, and included magnetic ones. PBEsol and RPBE repeated the main sites as single points on r²SCAN's structures, at 300 and 300 eV. The structures were scaled by 0.986 for PBEsol and 1.007 for RPBE, which brings the pure host to that functional's own volume. There is no spin–orbit coupling, and no vibration or temperature. Neighbours are listed out to 3.89 Å, or to 1.22 times the nearest one's distance if that is more.", "known_errors": "No segregation energy has been checked directly. The changes that they imply in an intrinsic fault's energy missed their check against four measured alloys of Cu and Ag, with 5 to 10% of solute: all fell, as measured, but the median error was 75% (8 mJ/m²), and the three of Cu fell too far. Wider or longer cells, or denser k-meshes, moved the energies of ten substitutional solutes in nonmagnetic elemental metals by 0.005 eV (5%) on average, and at most by 0.02. Larger cells weren't tried in compounds. A search with three times the starts and no symmetry changed one of 13 cases drawn at random, none of them an interstitial, by over 0.01 eV. That was Ni in TiN, by 0.06, which can leave its site in several directions. A metal's expansion is an estimate, corrected by the finer mesh's stress and a guessed stiffness, and can differ by 0.05 Å from its relaxed structure's.", "doubts": ["Some of these results are doubtful; see the notes after them."], "segregation_energy_on_the_site_nearest_the_fault's_middle_eV": {"r2SCAN": 0.018, "PBEsol": 0.073, "RPBE": 0.018}, "agreement": "The methods agree on the sign. They span 0.055, or 151% of their mean size.", "lowest_site_near_the_fault": {"height_ang": -3.88, "segregation_energy_eV": {"r2SCAN": -0.009, "PBEsol": 0.01, "RPBE": -0.007}}, "sites": [{"height_ang": -1.29, "segregation_energy_eV": {"r2SCAN": 0.018, "PBEsol": 0.073, "RPBE": 0.018}, "r2SCAN": {"without_the_guest": {"stacking": "cubic", "neighbours_ang": "6 Zr at 3.195, 6 Zr at 3.245"}, "neighbours_ang": "3 Zr at 3.279, 4 Zr at 3.330, 4 Zr at 3.333, 1 Zr at 3.339", "move_off_the_site_ang": 0.05, "segregation_on_the_coarser_mesh_eV": -0.035}}, {"height_ang": -3.88, "segregation_energy_eV": {"r2SCAN": -0.009, "PBEsol": 0.01, "RPBE": -0.007}, "r2SCAN": {"without_the_guest": {"stacking": "hexagonal", "neighbours_ang": "6 Zr at 3.195, 6 Zr at 3.245"}, "neighbours_ang": "3 Zr at 3.252, 3 Zr at 3.296, 6 Zr at 3.313", "move_off_the_site_ang": 0.04, "segregation_on_the_coarser_mesh_eV": -0.043}}, {"height_ang": -9.04, "segregation_energy_eV": {"r2SCAN": 0.016}, "r2SCAN": {"without_the_guest": {"stacking": "hexagonal", "neighbours_ang": "6 Zr at 3.185, 6 Zr at 3.245"}, "neighbours_ang": "6 Zr at 3.260, 6 Zr at 3.303", "move_off_the_site_ang": 0.0, "segregation_on_the_coarser_mesh_eV": 0.005}}, {"height_ang": -11.62, "role": "the reference", "stands_at_eV": 0.0, "r2SCAN": {"without_the_guest": {"stacking": "hexagonal", "neighbours_ang": "6 Zr at 3.187, 6 Zr at 3.245"}, "neighbours_ang": "3 Zr at 3.259, 3 Zr at 3.263, 6 Zr at 3.301", "move_off_the_site_ang": 0.0}}], "change_in_the_fault's_energy_for_each_percent_of_those_sites_mJ_per_m2": {"about": "It's an estimate for dilute guests spread at random, with no segregation. One part sums the energies on the 4 atomic planes of Zr nearest the fault, and is uncertain by about 1.1, from the reference alone. The other is from the clean fault's energies in the DFT code under biaxial strains of ±2%, as each per cent changes the lattice by +0.098%, taken as alike along all axes.", "r2SCAN": 1.1, "its_parts": {"from_the_sites": 0.3, "from_the_lattice": 0.8}}, "relaxation_volume_at_the_reference_from_the_cell's_pressure_r2SCAN_ang3": 6.9, "clean_fault_r2SCAN": {"energy_mJ_per_m2": 286, "expansion_along_the_normal_ang": 0.04, "volume_for_each_site_ang3": 23.54}, "perfect_crystal_r2SCAN": {"space_group": "P6_3/mmc (194)", "unstrained_cell_to_which_the_indices_refer": {"a_ang": 3.245, "b_ang": 3.245, "c_ang": 5.155, "alpha": 90.0, "beta": 90.0, "gamma": 120.0}, "bulk_modulus_at_fixed_shape_and_sites_GPa": 95}, "structures_r2SCAN": {"about": "The atoms are those nearest the guest, in Å from it, with z along the fault's normal.", "cell_ang": [[9.734, -5.62, 0.0], [0.0, 11.24, 0.0], [-1.622, -0.937, 25.819]], "at_a_height_of_-1.29_ang": ["Ca 0.000 0.000 0.000", "Zr 1.711 -0.990 -2.617", "Zr -0.002 1.976 -2.617", "Zr -1.713 -0.989 -2.617", "Zr 0.013 -1.921 2.718", "Zr -1.657 0.971 2.718", "Zr 1.664 2.886 0.066", "Zr 3.331 -0.002 0.066", "Zr -1.669 -2.884 0.064", "Zr 1.668 -2.885 0.065", "Zr -3.332 -0.003 0.064", "Zr -1.665 2.887 0.065", "Zr 1.682 0.971 2.716", "Zr 3.197 1.846 -2.555", "Zr 0.000 -3.694 -2.555", "Zr -3.199 1.847 -2.555", "Zr -3.242 -1.872 2.638", "Zr 3.266 -1.870 2.636", "Zr 0.013 3.764 2.636", "Zr 0.003 0.002 -5.059", "Zr -1.613 -0.931 5.229", "Zr 1.637 -0.933 5.229", "Zr 0.011 1.884 5.229", "Zr 3.220 -3.775 -2.552", "Zr 4.878 -0.903 -2.552", "Zr -1.659 4.676 -2.552", "Zr 1.657 4.676 -2.552", "Zr 4.854 2.802 0.011", "Zr -0.001 -5.605 0.010", "Zr -4.855 2.801 0.010"], "at_the_reference": ["Ca 0.000 0.000 0.000", "Zr -1.690 -0.976 -2.609", "Zr 1.691 -0.977 -2.609", "Zr -0.001 1.953 -2.609", "Zr -1.693 -0.977 2.612", "Zr 1.691 -0.978 2.613", "Zr -0.002 1.953 2.613", "Zr 1.653 2.858 -0.001", "Zr 3.301 0.002 -0.001", "Zr 1.647 -2.861 0.000", "Zr -1.655 2.857 0.000", "Zr -1.649 -2.860 -0.001", "Zr -3.302 0.002 -0.001", "Zr 3.221 1.860 -2.592", "Zr 3.221 1.860 2.595", "Zr -0.001 -3.722 -2.591", "Zr -3.224 1.861 -2.591", "Zr -0.002 -3.723 2.594", "Zr -3.225 1.860 2.594", "Zr -0.003 -0.002 5.080", "Zr 0.002 0.001 -5.084", "Zr 3.241 -3.760 -2.591", "Zr 4.878 -0.926 -2.591", "Zr -1.636 4.687 -2.591", "Zr 1.637 4.687 -2.591", "Zr 3.240 -3.761 2.593", "Zr -1.637 4.687 2.593", "Zr -4.879 -0.929 2.593", "Zr -3.244 -3.761 2.593", "Zr 0.000 5.617 -0.001"]}, "notes_on_the_results": {"doubts": ["The two farthest sites differ by 0.016 eV, or 89% of the largest energy near the fault, so the reference is that uncertain."]}, "run_times": ["r²SCAN relaxation of the perfect crystal, in the DFT code (2 atoms): 15 s on 8 vCPUs (AMD EPYC).", "r²SCAN relaxation of a fault, with single points of it and of the perfect crystal, in the DFT code (10 atoms): 122 s on 16 vCPUs (AMD EPYC).", "a search of a guest's sites and forms on the learned potential PET-MAD (120 atoms): 35 s on 16 vCPUs (AMD EPYC).", "r²SCAN runs of the wide cell without a guest, in the DFT code, 2 runs (120 atoms): 197 to 317 s each on 16 vCPUs (AMD EPYC 9755, Intel Xeon).", "r²SCAN relaxation and single point of a guest at one site, in the DFT code, 4 runs (120 atoms): 709 to 2,441 s each on 16 vCPUs (AMD EPYC, AMD EPYC 9755, Intel Xeon).", "PBEsol search for the perfect crystal's volume, in the DFT code (2 atoms): 27 s on 8 vCPUs (Intel Xeon).", "PBEsol single points on r²SCAN's structures, in the DFT code, 3 runs (120 atoms): 539 to 1,143 s each on 16 vCPUs (AMD EPYC 9755, Intel Xeon).", "RPBE search for the perfect crystal's volume, in the DFT code (2 atoms): 25 s on 8 vCPUs (Intel Xeon).", "RPBE single points on r²SCAN's structures, in the DFT code, 3 runs (120 atoms): 525 to 647 s each on 16 vCPUs (AMD EPYC 9755, Intel Xeon 6975P-C)."]}